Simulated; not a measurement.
{"property": "capture of carriers at a defect's level", "host": "β-Ga₂O₃", "formula": "Ga2O3", "space_group": "C2/m", "defect": "C on a site of O next to In on a site of Ga", "symbol": "C_O–In_Ga", "level": "(+1/0)", "lies_on": "site 1 of O's 3 kinds (3 Ga at a mean 1.91 Å in the crystal) and site 2 of Ga's 2 kinds (6 O at a mean 2.00 Å in the crystal)", "method": "Every value is calculated by DFT, and not measured, in our plane-wave PAW DFT code. Each is under its method's name: the screened hybrid HSE06; DD-r²SCAN, which is r²SCAN with a share of 1/ε∞ = 0.265 of unscreened exact exchange; the middle-range hybrid HISS; or plain r²SCAN, whose gap is too narrow. The cell has 170 sites, on r²SCAN's lattice, with one mean-value k-point and smooth cutoffs centred on 510 eV (HSE06 and HISS) and 540 eV (DD-r²SCAN and r²SCAN). Each charge's start came from a search of many sites, shapes and spins in r²SCAN and HSE06, on an earlier build. HSE06 relaxed those starts. To find two states that a downhill path joins, one charge's structure is then given the other charge and relaxed. Each method relaxed both states at those spins, and followed each along the line through the minima, with closed shells kept unpolarised. Lower electronic states were searched for at both minima's structures, and not at the other points. The points take a looser SCF tolerance than the default, which moved a test's energy by under 0.2 meV. Where the carrier leaves its orbital on the defect, the difference of the two curves is extended as a straight line. Levels have Kumagai and Oba's correction (Phys. Rev. B 89, 195205), and count from that method's own band edges. The ions beyond the cell are added, as a second vibration that a point charge displaces, to the relaxation energies, Huang–Rhys factors, light, barriers and cross-sections. Cross-sections follow Alkauskas, Yan and Van de Walle (Phys. Rev. B 90, 075202), on each method's anharmonic curves. All take HSE06's electron–phonon coupling with the bands within 26 meV of the edge, uncorrected for the cell's charge, and a point charge's Sommerfeld factor at HSE06's harmonic mean mass. That analysis is by our own code. There is no spin–orbit coupling, dispersion term, vibrational entropy or narrowing of the gap by vibrations.", "lab_check": {"result": "This kind missed most of the marks that were set before it was compared with measurements. Only its levels passed. The figures are HSE06's, mostly for Si, Ge and GaN, and no gate oxide or silicon nitride was checked.", "levels": "Passed in HSE06 and DD-r²SCAN, and missed in the other two. 55 of 57 were found, and missed by 0.13 eV on average (10% of the gap), and by up to 0.67. DD-r²SCAN's missed by 0.13, HISS's by 0.18 and r²SCAN's by 0.28. Differences within a host missed by 0.14 eV, which is 90% of their mean size, though those over 0.2 eV had the right sign in 93% of pairs. The only three in oxides (Ga₂O₃ and ZnO) were all about 0.4 eV too shallow (34 to 71% of their depth). HSE06's gaps of GaN and AlN are 8% too narrow, and the other hybrids' 5 to 16% too wide. Oxides' gaps may be further off.", "relaxation_energies": "Missed. 20 were too large by 0.17 eV on average (53% of the measured mean), as an offset and not a factor, and the other hybrids' were larger still. In GaN about 0.07 eV of that comes from how the measured ones are defined. Changes within a host were good to 28%, and those over 0.1 eV had the right sign in 96% of pairs. Ten phonon energies were 37% too low, largely as they leave out the ions beyond the cell.", "light": "Missed. All 16 energies were too low, by 0.45 eV on average (17%; DD-r²SCAN's missed by 12% and HISS's by 11%) and by up to 1.3 in ZnO, though changes over 0.2 eV within a host all had the right sign. Ten widths in GaN were within 11% on average, but their order was unreliable.", "cross_sections": "Missed badly. 30 of 44 got a value. The 16 that release under three times their relaxation energy were off by a median factor of 10, and by up to 10⁵. The other 14 were off by a median factor of about 6,000, and by up to 10¹⁰ or more, nearly all too low, as were all 7 at attractive centres.", "barriers": "Missed. The cross-sections' own had a value for only 11, which missed by 0.02 eV on average, or as much as their size. Of the 16 classical barriers on the curves, 8 were under 0.1 eV, and the rest were 0.12 to 2.3 eV. So a high barrier or a small cross-section here doesn't show that the real capture is slow."}, "known_error": "A random sample, of 69 levels of 25 defects, was repeated in HSE06 in a cell about twice as large, at one k-point. In gaps over 2 eV the levels moved by 0.3% of the gap on average, the relaxation energies by 1.5% of their mean and the barriers by 5% of theirs. In narrower gaps those were 1.3%, 7% and 27%, the last mostly in a few cases. Cross-sections typically moved under twofold, but at worst by over 10⁵ (in Ge). By the later, fuller set of those repeats, about one in nine distances between the minima, and one in seven Huang–Rhys factors, moved by 10% or more. Searching 26 crossings in all coordinates changed their barriers by about 20% of their mean, and lowered 5 by over 0.1 eV. In a small cell, VASP's HSE06 repeated 172 sums of the two relaxation energies to 0.3% of their mean in the wider gaps, and to 0.5% in the narrower. In one more it ended in another electronic state, and was 55% higher. A barrier that rests on an extended curve is rough. Searching 61 defects again, with three times the random moves, found a lower state at 7 of their 183 stable charges (4%).", "definitions": "Q is the mass-weighted distance along the straight line from the higher charge's minimum (x = 0) to the lower's (x = 1). A charge's relaxation energy is its energy at the other's structure above its own minimum. Its phonon energy is from the cell's curvature along Q about that minimum, and its Huang–Rhys factor counts the phonons in its relaxation. A barrier on the curves is the least classical energy at which the two states meet, with the carrier at its band's edge. Tunnelling or a crossing off the line can make a real activation energy far lower, and a repulsive centre's field adds to it. Marcus's is (released − λ)²/4λ, for the mean relaxation energy λ, where the two are within twofold. A capture is inverted if it releases more than the final charge's relaxation energy. Light's energies are vertical ones, between the level and that band's edge. They're given where they lie in the gap and both charges keep the carrier on the defect, and don't show that it glows. A width is at half height, for a Gaussian. It takes one vibration along the line for all those in the cell, and so is narrower than they would give wherever soft and stiff ones both take part. A cross-section is for direct capture by many phonons alone, into one final structure, and is the coefficient over √(3kT/m), with the density-of-states mass. It leaves out capture through excited or hydrogen-like states, other vibrations, Auger capture and light, so a real one can be far larger. The carrier is taken to be in its band, though many oxides trap holes by themselves. A host's atom between the sites, with an empty site beside it, has sometimes just swung aside by about 1 Å, with its bonds whole. A small v is a vacancy.", "notes_with_values_in_HSE06_unless_they_name_another_method": ["In this host HSE06 traps a hole with no defect, about 0.24 eV from its band's edge. So a defect binds one only by as much as its level is deeper than that.", "Some of these results are doubtful; see the notes after them."], "band_gap_eV": {"HSE06": 4.21, "DD-r²SCAN": 5.54, "HISS": 5.39, "r²SCAN": 3.02}, "level_above_valence_band_eV": {"HSE06": 3.18, "DD-r²SCAN": 4.0, "HISS": 3.89, "r²SCAN": 2.35}, "distance_between_the_minima_u½Å": {"HSE06": 2.86, "DD-r²SCAN": 2.94, "HISS": 3.06, "r²SCAN": 2.7}, "longest_move_of_an_atom_Å": {"HSE06": 0.18, "DD-r²SCAN": 0.19, "HISS": 0.19, "r²SCAN": 0.17}, "part_of_each_relaxation_energy_from_ions_beyond_the_cell_eV": 0.3, "states": [{"charge": 1, "net_spin_μB": 1, "structure_in_HSE06": "One O lies between the sites, with 1 C at 1.39 Å and 2 Ga at 1.92 to 2.27 Å. One C lies 0.73 Å from a 3-fold site of O, with 1 O at 1.39 Å, 2 Ga at 1.95 to 2.06 Å and 1 In at 2.47 Å. One In lies on a 6-fold site of Ga, with 5 O at 2.08 to 2.24 Å and 1 C at 2.47 Å. A 3-fold site of O is empty, 1.08 Å from the O, 2.38 Å from the C and 4.62 Å from the In.", "relaxation_energy_eV": {"HSE06": 1.19, "DD-r²SCAN": 1.28, "HISS": 1.32, "r²SCAN": 1.12}, "phonon_energy_meV": {"HSE06": 31, "DD-r²SCAN": 31, "HISS": 30, "r²SCAN": 31}, "Huang_Rhys_factor": {"HSE06": 33.0, "DD-r²SCAN": 35.0, "HISS": 37.0, "r²SCAN": 30.0}}, {"charge": 0, "net_spin_μB": 0, "structure_in_HSE06": "One O lies between the sites, with 1 C at 1.53 Å and 2 Ga at 1.88 to 2.08 Å. One C lies 0.65 Å from a 3-fold site of O, with 1 O at 1.53 Å, 2 Ga at 1.91 to 1.99 Å and 1 In at 2.23 Å. One In lies 0.31 Å from a 6-fold site of Ga, with 5 O at 2.11 to 2.37 Å and 1 C at 2.23 Å. A 3-fold site of O is empty, 1.02 Å from the O, 2.45 Å from the C and 4.45 Å from the In.", "relaxation_energy_eV": {"HSE06": 1.19, "DD-r²SCAN": 1.27, "HISS": 1.32, "r²SCAN": 1.1}, "phonon_energy_meV": {"HSE06": 31, "DD-r²SCAN": 32, "HISS": 32, "r²SCAN": 32}, "Huang_Rhys_factor": {"HSE06": 32.0, "DD-r²SCAN": 34.0, "HISS": 36.0, "r²SCAN": 29.0}}], "electron_capture": {"reaction": "C_O–In_Ga(+1) + e⁻ → C_O–In_Ga(0)", "centre": "attractive", "energy_released_eV": {"HSE06": 1.03, "DD-r²SCAN": 1.54, "HISS": 1.5, "r²SCAN": 0.67}, "barrier_on_the_curves_eV": {"HSE06": 0.01, "DD-r²SCAN": 0.02, "HISS": 0.01, "r²SCAN": 0.05}, "Marcus's_barrier_eV": {"HSE06": 0.01, "DD-r²SCAN": 0.01, "HISS": 0.01, "r²SCAN": 0.04}, "emitted_light_eV": {"DD-r²SCAN": 0.27, "HISS": 0.18}, "absorbed_light_that_frees_the_carrier_eV": {"HSE06": 2.23, "DD-r²SCAN": 2.82, "HISS": 2.82, "r²SCAN": 1.79}, "direct_multiphonon_cross_section_at_300_K_cm²": {"HSE06": 1.5e-14, "DD-r²SCAN": 1.4e-14, "HISS": 1.9e-14, "r²SCAN": 3e-15}, "its_range_among_the_hybrids_in_decades": 0.1, "in_HSE06": {"coupling_eV_per_u½Å": 0.016, "coupling_taken_at": "C_O–In_Ga(0)", "Sommerfeld_factor_at_300_K": 7.7, "coefficient_at_300_K_cm³_per_s": 3.3e-07, "cross_section_cm²": {"150 K": 3.3e-14, "450 K": 8.7e-15}, "its_activation_energy_near_300_K_eV": -0.03}}, "hole_capture": {"reaction": "C_O–In_Ga(0) + h⁺ → C_O–In_Ga(+1)", "centre": "neutral", "energy_released_eV": {"HSE06": 3.18, "DD-r²SCAN": 4.0, "HISS": 3.89, "r²SCAN": 2.35}, "Marcus's_barrier_eV": {"HSE06": 0.83, "DD-r²SCAN": 1.45, "HISS": 1.25, "r²SCAN": 0.35}, "emitted_light_eV": {"HSE06": 1.98, "DD-r²SCAN": 2.72, "HISS": 2.57, "r²SCAN": 1.24}, "its_width_at_0_K_eV": {"HSE06": 0.53, "DD-r²SCAN": 0.54, "HISS": 0.55, "r²SCAN": 0.51}, "absorbed_light_that_frees_the_carrier_eV": {"DD-r²SCAN": 5.27, "HISS": 5.21}, "direct_multiphonon_cross_section_at_300_K_cm²": {"HSE06": 2.8e-24, "DD-r²SCAN": "under 1e-24", "HISS": "under 1e-24", "r²SCAN": 1.7e-19}, "in_HSE06": {"coupling_eV_per_u½Å": 0.0061, "coupling_taken_at": "C_O–In_Ga(+1)", "Sommerfeld_factor_at_300_K": 1.0, "coefficient_at_300_K_cm³_per_s": 1.7e-17, "cross_section_cm²": {"150 K": "under 1e-24", "450 K": 5.9e-23}, "its_activation_energy_near_300_K_eV": 0.17}}, "agreement_between_methods": {"the_level_lies": {"in the gap's upper half": "HSE06, DD-r²SCAN, HISS and r²SCAN"}, "the_lower_barrier_on_the_curves_is": {"the electron's": "HSE06, DD-r²SCAN, HISS and r²SCAN"}, "the_electron's_capture_is": {"not inverted": "HSE06 and r²SCAN", "inverted": "DD-r²SCAN and HISS"}, "the_hole's_capture_is": {"inverted": "HSE06, DD-r²SCAN, HISS and r²SCAN"}, "range_of_λ_among_the_hybrids_as_percent_of_its_mean": 10}, "atoms_in_HSE06": {"orbital_that_takes_the_carrier": "By Löwdin's projections at x = 0.5 and one k-point, which can make like atoms differ, it has 48% on C1 (mostly p), 12% on O1 (mostly p) and 12% on In1 (mostly s), and 1% on the half of the atoms that is furthest from the defect.", "bonds_and_near_distances_that_change_most_Å_from_+1_to_0": ["C1–In1 2.465 → 2.232", "Ga4–O1 2.266 → 2.075", "O1–C1 1.390 → 1.527", "O6–In1 2.239 → 2.373", "Ga3–O5 2.102 → 2.189", "Ga3–C1 2.064 → 1.991"], "columns": "atom | place at x = 0, in Å from the defect's middle | move to x = 1, in Å | moments at x = 0 and 1, in μB | Bader charges likewise", "nearest_atoms": ["O1 | 0.68 0.52 -0.38 | 0.06 -0.01 -0.06 | 0.16 0.00 | -1.24 -1.21", "C1 | -0.60 0.10 -0.02 | -0.04 -0.07 0.03 | 0.47 0.00 | -0.37 -0.79", "In1 | -1.39 -1.78 1.36 | 0.11 0.05 -0.14 | 0.10 0.00 | 1.92 1.80", "Ga1 | 1.79 1.10 1.07 | -0.01 -0.02 -0.05 | 0.01 0.00 | 1.97 1.97", "Ga2 | -1.59 -0.34 -1.64 | -0.02 0.05 0.04 | 0.04 0.00 | 1.78 1.75", "Ga3 | -1.42 1.27 1.47 | 0.02 0.01 -0.10 | 0.04 0.00 | 1.91 1.86", "O2 | -3.43 -1.82 1.02 | 0.03 -0.01 0.02 | 0.01 0.00 | -1.33 -1.33", "Ga4 | 1.61 -0.51 -2.17 | -0.06 0.02 0.10 | 0.00 0.00 | 2.03 2.04", "O3 | -1.06 -3.49 0.19 | 0.01 -0.06 -0.01 | 0.02 0.00 | -1.32 -1.33", "O4 | 0.58 -1.84 2.16 | 0.05 -0.05 0.07 | 0.03 0.00 | -1.34 -1.35", "O5 | -1.60 -0.26 2.90 | 0.02 -0.01 0.00 | 0.01 0.00 | -1.34 -1.34", "Ga5 | 1.70 2.86 -2.33 | -0.01 -0.01 0.01 | 0.00 0.00 | 2.01 2.01", "O6 | -1.59 -3.44 2.86 | 0.01 0.00 -0.02 | 0.00 0.00 | -1.34 -1.34", "O7 | 1.83 1.17 -3.40 | -0.01 0.01 0.01 | 0.00 0.00 | -1.34 -1.34"]}, "curves_in_HSE06": {"columns": "x | Q in u½Å | the cell's energy in eV above its own minimum, of C_O–In_Ga(+1) | of C_O–In_Ga(0). Brackets mark a point that the curve leaves out, as one charge's electrons are changing their state there or before it, and a dash one that wasn't obtained.", "points": ["-1.62 | -4.64 | 2.433 | –", "-1.21 | -3.45 | 1.409 | –", "-0.80 | -2.29 | 0.608 | (2.432)", "-0.39 | -1.12 | 0.144 | (1.654)", "0.00 | 0.00 | 0.000 | 0.892", "0.25 | 0.71 | 0.057 | 0.510", "0.50 | 1.43 | 0.226 | 0.230", "0.75 | 2.14 | 0.506 | 0.059", "1.00 | 2.86 | 0.898 | 0.000", "1.39 | 3.96 | 1.731 | 0.149", "1.77 | 5.07 | 2.842 | 0.615", "2.15 | 6.14 | 4.211 | 1.420", "2.53 | 7.22 | (5.788) | 2.626"]}, "host_crystal": {"primitive_cell_Å": ["0.0000 3.0398 0.0000", "-1.3888 0.0000 5.6410", "6.1283 -1.5199 0.0022"], "supercell_matrix": [[-2, -2, -1], [-4, 1, 0], [1, -1, -2]], "nearest_image_Å": 12.6, "means_over_directions_in_r²SCAN": {"optical_permittivity": 3.78, "static_permittivity": 11.0, "mean_longitudinal_optical_phonon_meV": 80}, "masses_of_one_band_and_valley_in_HSE06": {"electron": {"density_of_states": 0.27, "harmonic_mean": 0.27}, "hole": {"density_of_states": 3.7, "harmonic_mean": 3.6}}}, "notes_on_the_results": {"notes_with_values_in_HSE06_unless_they_name_another_method": ["C_O–In_Ga(+1) is never the lowest charge (a negative U), by at least 0.11 eV: +2 and 0 are equal at 2.32 eV from the valence band's edge, though their lowest states and its own aren't all on one kind of site.", "This C_O–In_Ga(0) lies 0.96 eV above the lowest that was found at that charge, which lies on site 2 of Ga's 2 kinds (6 O at a mean 2.00 Å in the crystal) and site 3 of O's 3 kinds (3 Ga at a mean 1.87 Å in the crystal). The level between the two charges' lowest states, which needs a change of site, is at 2.21 eV from the valence band's edge.", "In the search for starts this pair at 0 lay above its separated parts at every Fermi level, so there it isn't bound, and would last only while they can't move."]}, "run_times": ["HSE06 relaxation and search for lower electronic states in our DFT code, 4 runs (170 atoms): 21 to 30 s each on one H100.", "HSE06 in our DFT code: both charges' relaxations, the points of both curves, and the searches for lower electronic states (170 atoms): 217 s on one H100.", "HSE06 relaxation of the perfect supercell, and band edges in the primitive cell, in our DFT code (170 atoms): 19 s on one H200.", "HSE06 electron–phonon couplings with the band edges in our DFT code (170 atoms): 148 s on one H100.", "DD-r²SCAN in our DFT code: both charges' relaxations, the points of both curves, and the searches for lower electronic states (170 atoms): 272 s on one H100.", "DD-r²SCAN relaxation of the perfect supercell, and band edges in the primitive cell, in our DFT code (170 atoms): 17 s on one H200.", "HISS in our DFT code: both charges' relaxations, the points of both curves, and the searches for lower electronic states (170 atoms): 241 s on one H100.", "HISS relaxation of the perfect supercell, and band edges in the primitive cell, in our DFT code (170 atoms): 51 s on one H200.", "r²SCAN in our DFT code: both charges' relaxations, the points of both curves, and the searches for lower electronic states (170 atoms): 1,207 s on 32 vCPUs (AMD EPYC 9755).", "r²SCAN relaxation of the perfect supercell, and band edges in the primitive cell, in our DFT code (170 atoms): 20 s on 32 vCPUs (AMD EPYC)."]}